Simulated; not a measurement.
{"formula": "Ca2CuRh3O8", "space_group": "Cm", "property": "electronic permittivity and Born charges", "method": {"name": "HSE06 perturbation theory, with the ions held, on the structure from r²SCAN, in its magnetic order", "program": "dft", "known_error": "In our tests of HSE06 on 15 magnetic insulators, beside four in which it gave no value or didn't finish, the electronic permittivity was typically 6% from the measured one, and no crystal's mean error was much over 10%, except in two compounds of Eu, whose values were 20 and 51% too high, but no tested crystal had a moment on a 4d or 5d metal."}, "notes": ["The indices and the reflectance, at normal incidence, hold well below the gap and above the vibrations, and the polarisability is by Clausius and Mossotti's relation. A single permittivity is a mean over directions, and the single index and the reflectance follow from the mean electronic permittivity. The principal indices are listed lowest first, and the birefringence is their spread.", "Tensors have x along a and y in the plane of a and b, and a Born tensor is that of the atom at its site's listed position, with a row for each direction of the field. An element's sites are numbered in the structure's order.", "The structure's stability wasn't tested in HSE06.", "The remaining notes are on the crystal's structure and ground state.", "r²SCAN binds monovalent Cu in oxides too weakly against divalent Cu and the metal, by about 0.1 eV for each Cu atom in our test against measurement. So it makes Cu₂O unstable against CuO and Cu, though the real one is stable.", "r²SCAN can choose the wrong magnetic order, or give one to a crystal that really has none."], "caution": "Some of these results are doubtful; see the notes after them.", "values": {"electronic_permittivity": 7.47, "refractive_index": 2.73, "principal_refractive_indices": [1.945, 2.759, 3.319], "birefringence": 1.374, "reflectance_below_the_gap": 0.216, "electronic_polarisability_Å3_per_formula_unit": 28.9, "electronic_permittivity_tensor": [[11.0, 0, -0.61], [0, 7.61, 0], [-0.61, 0, 3.84]], "born_charges_e": [{"site": "Ca1", "mean": 2.45, "tensor": [[1.97, 0, 0.14], [0, 1.55, 0], [-0.11, 0, 3.84]]}, {"site": "Ca2", "mean": 2.98, "tensor": [[2.84, 0, -0.56], [0, 2.89, 0], [-0.05, 0, 3.22]]}, {"site": "Cu", "mean": 1.51, "tensor": [[1.16, 0, 0.47], [0, 2.32, 0], [0.16, 0, 1.06]]}, {"site": "Rh1", "mean": 4.05, "tensor": [[5.07, 0, -1.93], [0, 4.98, 0], [-0.69, 0, 2.1]]}, {"site": "Rh2", "mean": 2.01, "tensor": [[1.57, 0.42, -1.52], [0.21, 3.31, -0.45], [0.16, 0.3, 1.14]]}, {"site": "O1", "mean": -1.98, "tensor": [[-1.96, 0, 0.09], [0, -2.27, 0], [-0.08, 0, -1.72]]}, {"site": "O2", "mean": -2.17, "tensor": [[-2.76, 0, 2.26], [0, -2.01, 0], [0.45, 0, -1.74]]}, {"site": "O3", "mean": -1.2, "tensor": [[0.1, 0, -0.41], [0, -2.46, 0], [-0.01, 0, -1.25]]}, {"site": "O4", "mean": -2.09, "tensor": [[-2.94, 0, -0.07], [0, -2.3, 0], [0, 0, -1.04]]}, {"site": "O5", "mean": -1.46, "tensor": [[-0.21, 0.66, 0.5], [-0.07, -2.39, 1.34], [-0.18, 0.32, -1.79]]}, {"site": "O6", "mean": -2.32, "tensor": [[-3.09, -1.3, 1.03], [-0.65, -2.28, 0.28], [0.18, 0.22, -1.58]]}]}, "structure": {"cell": {"a": 10.469, "b": 6.286, "c": 6.589, "beta": 125.25}, "sites": [["Ca", "2a", 0, 0, 0], ["Ca", "2a", 0.3694, 0, 0.1086], ["Cu", "2a", 0.5632, 0, 0.7154], ["Rh", "2a", 0.0025, 0, 0.4966], ["Rh", "4b", 0.2531, 0.2513, 0.4999], ["O", "2a", 0.2424, 0, 0.6918], ["O", "2a", 0.2635, 0, 0.3161], ["O", "2a", 0.738, 0, 0.6872], ["O", "2a", 0.7651, 0, 0.3114], ["O", "4b", 0.0205, 0.2206, 0.2967], ["O", "4b", 0.4952, 0.2788, 0.7114]], "relaxed_in": "r²SCAN", "starting_structure": "a calculated one from the Alexandria database"}, "ground_state": {"method": "r²SCAN", "program": "dft", "energy_above_hull_meV_per_atom": 69, "magnetic_order": "antiferromagnetic"}, "notes_on_the_results": {"notes": ["Where the gap without exact exchange is narrow or closed, as it is here, HSE06's electronic permittivity can be far off.", "The remaining notes are on the crystal's structure and ground state.", "The crystal's relaxation began in space group R3m with 14 atoms in the primitive cell, and didn't keep that symmetry.", "Without a U, the gap in r²SCAN of a compound with moments on an open d shell can be several times too narrow.", "The ground state leaves out spin–orbit coupling, which is strong on Rh, and can change or remove the moments, and with them the order and any gap."]}, "run_times": {"this_property": ["HSE06 single point (28 atoms, 24 k-points, spin-polarised): 62 s on 16 vCPUs (AMD EPYC).", "HSE06 DFPT permittivity and Born charges with their ground state (28 atoms, 24 k-points, further k-points of its own for the field's response, spin-polarised): 31 min on 32 vCPUs (Intel Xeon).", "Together these used 17 vCPU-hours."]}}